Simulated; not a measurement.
{"formula": "BaCdP2O7", "space_group": "P-1", "property": "Bader charges", "method": {"name": "r²SCAN, with Bader's analysis of the density", "program": "our DFT code", "known_error": "In our tests on over 100 crystals, our DFT code's and VASP's mean charges of an element differed by 0.01 e in the median, and by about 0.3 e at most, in perchlorates, where our DFT code's match a calculation with all the electrons."}, "notes": ["Sites are numbered by element in the order of the structure's list, and are given only where an element's atoms differ by 0.05 e or more.", "A Bader charge is not an oxidation state: in a salt it's usually smaller, and in an alloy it also counts how the atoms share the space.", "Our own script averages the atoms' charges, and gives any maximum of the density on a bond between two like atoms of a non-metal or metalloid to those atoms.", "The remaining notes are on the crystal's structure and ground state.", "The gap in r²SCAN is typically 20 to 30% too narrow, by our tests."], "values": {"mean_charges_e": {"Ba": 1.71, "Cd": 1.44, "P": 3.86, "O": -1.55}, "charges_of_unlike_sites_e": {"O1": -1.54, "O2": -1.52, "O3": -1.55, "O4": -1.62, "O5": -1.57, "O6": -1.53, "O7": -1.53}, "mean_basin_volumes_Å3": {"Ba": 23.8, "Cd": 14.6, "P": 2.8, "O": 15.1}}, "structure": {"cell": {"a": 5.667, "b": 7.049, "c": 7.655, "alpha": 78.61, "beta": 89.62, "gamma": 86.54}, "sites": [["Ba", "2i", 0.2352, 0.2356, 0.4365], ["Cd", "2i", 0.2116, 0.3471, 0.9008], ["P", "2i", 0.2797, 0.8337, 0.9052], ["P", "2i", 0.2811, 0.7315, 0.2991], ["O", "2i", 0.0657, 0.6082, 0.3141], ["O", "2i", 0.0893, 0.689, 0.892], ["O", "2i", 0.2308, 0.0313, 0.7904], ["O", "2i", 0.2674, 0.8735, 0.1068], ["O", "2i", 0.2739, 0.8584, 0.4371], ["O", "2i", 0.4755, 0.26, 0.1183], ["O", "2i", 0.4913, 0.3972, 0.6906]], "relaxed_in": "r²SCAN", "starting_structure": "a measured one from the Crystallography Open Database"}, "ground_state": {"method": "r²SCAN", "program": "our DFT code", "energy_above_hull_meV_per_atom": 0, "magnetic_order": "none"}, "run_times": {"this_property": ["Our DFT code, r²SCAN single point with Bader charges (22 atoms, 144 k-points): 23 s on 16 vCPUs (AMD EPYC)."]}}